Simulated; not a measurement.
{"formula": "Fr2NaCeBr6", "space_group": "Fm-3m", "property": "electric field gradients and quadrupole couplings", "method": {"name": "r²SCAN+U (U = 1 eV on Ce)", "program": "dft", "known_error": "In our tests on 74 crystals, none a known magnet or with a U, 83 quadrupole couplings lay typically 10% from the measured ones, but small ones can be far off, and in four salts with nearly degenerate d orbitals Fe's Mössbauer splittings were mostly 1.6 to 3 times too large."}, "notes": ["The gradients are for atoms at rest. Vzz is the tensor's principal value of largest size. A coupling is the size of eQVzz/h, for the isotope's tabulated quadrupole moment Q (Stone, IAEA, INDC(NDS)-0833, 2021).", "Spin–orbit coupling is left out, which can move the gradients at and beside Ce. In our tests it moved some heavy elements' by next to nothing, and Bi's in Bi₂Se₃ by over half.", "The gradients are those of the magnetic state, whose order, uneven filling of the orbitals or slight distortion can give a site a gradient or an asymmetry that the structure's symmetry forbids. Where it makes a site's atoms differ, the largest is given. An NQR line leaves out the hyperfine field of that order, which would split it.", "The remaining notes are on the crystal's structure and ground state.", "Nearly all the compounds of Fr from which the hull is built are copies of like elements' compounds, so a missing competing phase is likelier than usual.", "In our tests on UO₂, CeO₂ and CeF₃, the gap in r²SCAN+U was about 1 to 3 eV too narrow (against the measured gaps in Chen and Kaltsoyannis, J. Phys. Chem. C 126, 11426, 2022; Lukens et al., Chemical Science, 2023; and Itoh et al., Journal of Luminescence, 2009).", "r²SCAN+U can choose the wrong magnetic order, or give one to a crystal that really has none."], "caution": "The crystal's structure or ground state is in some doubt; see the notes after the results.", "structure": {"cell": {"a": 11.59}, "sites": [["Fr", "8c", 0.25, 0.25, 0.25], ["Na", "4a", 0, 0, 0], ["Ce", "4b", 0.5, 0.5, 0.5], ["Br", "24e", 0.2501, 0, 0]], "relaxed_in": "r²SCAN+U (U = 1 eV on Ce)", "starting_structure": "a guess, made by putting other elements into another crystal's structure, with its cell estimated from like compounds, by learned potentials and a fit to DFT's volumes"}, "values": {"sites": {"Fr": {"Vzz_1e21_V_per_m2": 0.0}, "Na": {"Vzz_1e21_V_per_m2": 0.0}, "Ce": {"Vzz_1e21_V_per_m2": 0.0}, "Br": {"Vzz_1e21_V_per_m2": 5.96, "asymmetry": 0.0, "Vzz_axis": "along ⟨100⟩ (along its bonds to Ce and Na)", "isotope": "79Br", "quadrupole_coupling_size_MHz": 44.5, "highest_NQR_line_MHz": 22.2}}}, "ground_state": {"method": "r²SCAN+U", "program": "dft", "energy_above_hull_meV_per_atom": 0, "magnetic_order": "ferromagnetic", "kind_of_order_is_decided_in_this_method": false}, "notes_on_the_results": {"notes": ["Among the atoms of Br, Vzz lies along 3 different directions.", "By Löwdin's projections, Br's p orbital along the axis of Vzz holds 1.79 electrons, and the two across it 1.90 each on average. These counts move charge from anions to cations, so they compare only between sites with like neighbours, and to about 0.03 electron. In our tests an imbalance of under 0.2 electron followed the gradient poorly.", "The remaining notes are on the crystal's structure and ground state.", "The magnetic order is undecided, since the lowest states are too close to rank with confidence. The spins lie 8.2 Å or more apart and hardly couple, so they would be paramagnetic at all but the lowest temperatures.", "The electrons with a U may settle in several states, and this is the lowest that a search found in this cell."]}, "run_times": {"this_property": ["r²SCAN+U single point with electric field gradients (10 atoms, 128 k-points, spin-polarised): 25 s on 4 vCPUs (AMD EPYC).", "r²SCAN+U single point (10 atoms, 128 k-points, spin-polarised): 57 s on 4 vCPUs (Intel Xeon).", "Together these used 5.5 vCPU-minutes."]}}